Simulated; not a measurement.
{"formula": "BiFeO3", "space_group": "R3c", "property": "relaxed structure and ground state", "method": {"name": "r²SCAN+D4", "program": "dft", "in_general": "The crystal is relaxed with density functional theory in a plane-wave PAW code, using r²SCAN+D4, with spin. That is r²SCAN, a meta-GGA functional, with the D4 correction for dispersion forces. DFT starts from a learned potential's guess (PET-MAD or PET-OMat) where that lies near the starting structure, and from the starting structure too where the guess goes far. A few collinear magnetic orders are tried wherever a moment survives, and the relaxation keeps the starting symmetry unless such an order lowers it. All this is at 0 K, for perfectly ordered crystals, without zero-point energy, spin–orbit coupling or a Hubbard U. D4 adds an attraction between pairs of atoms, whose strength goes by their elements, their numbers of neighbours and their estimated charges, and a term for triples. For many elements the pairs' strength can change abruptly with the number of neighbours, which put steps of up to 40 meV per atom in the energies of their measured crystals as we scaled the cells. Such steps turned up with Be, Na, Mg, K, Ca, Cr, Mn, Fe, Co, Ni, Rb, Sr, Tc, Ru, Pd, In, Sn, Cs, Ba, Eu, Re, Os, Tl and Pb, though seldom with some of them. Smaller ones, of up to about 7 meV per atom, also turned up with some of the other elements, most often Mo and W.", "caveats": ["Spin–orbit coupling, which is left out, may narrow this gap. In our tests on 266 insulators with bismuth, pooled over methods from PBE and r²SCAN to hybrids and G₀W₀, it took 0.45 eV off the gap in the median, and up to 1.7."]}, "notes": ["The dispersion term of r²SCAN+D4 can change abruptly with an atom's number of neighbours. As we scaled measured crystals' cells, this put steps of up to 39 meV per atom in the energies of some with Fe. We didn't check this crystal or its elements' references for such a step. One could make its cell and energy wrong."], "structure": {"cell": {"a": 5.564, "c": 13.786}, "sites": [["Bi", "6a", 0, 0, 0], ["Fe", "6a", 0, 0, 0.223], ["O", "18b", 0.1081, 0.3512, 0.2866]], "relaxed_in": "r²SCAN+D4", "starting_structure": "a measured one from the Crystallography Open Database", "before_relaxation": {"space_group": "R3c", "cell": {"a": 5.579, "c": 13.869}, "sites": [["Bi", "6a", 0, 0, 0], ["Fe", "6a", 0, 0, 0.2202], ["O", "18b", 0.1136, 0.3514, 0.2852]]}}, "values": {"volume_Å3_per_atom": 12.32, "density_g_per_cm3": 8.43, "formation_energy_eV_per_atom": -1.527, "band_gap_eV": 1.91, "least_direct_gap_eV": 1.93, "magnetic_order": "antiferromagnetic", "net_spin_moment_μB_per_formula_unit": 0.0, "largest_atomic_spin_moment_μB": 3.74}, "measured": ["Measured at 298 K: a = 5.579 Å and c = 13.869 Å (Palewicz et al., Acta Crystallographica B, 2007; COD 2102909). The relaxed volume is 1.1% smaller. In the measured cell, the relaxed fractional coordinates put every atom within 0.03 Å of its measured place."], "notes_on_the_results": {"notes": ["Relaxed BiFeO₃: space group R3c, 10 atoms in the primitive cell, 12.32 Å³ per atom, 8.43 g/cm³", "Neighbours: Bi has 6 O (3 at 2.28 and 3 at 2.49 Å). Fe has 6 O (3 at 1.94 and 3 at 2.11 Å) [FeO₆ octahedron, angles 80 to 101°]. O has 2 Fe at 1.94 and 2.11 Å and 2 Bi at 2.28 and 2.49 Å. The shortest Bi–Fe distance is 3.07 Å, Bi–Bi 3.95 Å and Fe–Fe 3.95 Å.", "Formation energy: −1.527 eV per atom, from rhombohedral Bi (space group R-3m), ferromagnetic bcc Fe (space group Im-3m) and O₂ molecules.", "Magnetism: antiferromagnetic, with no net moment. Spins are opposed in all of the Fe–Fe pairs at 3.95 Å and in none at 5.56 Å. The spins form alternating (001) layers, 2.3 Å apart. The pairs that O bridges at over 140° are Fe–O–Fe at 3.95 Å (154°), all opposed. The moments within atomic spheres, whose radii are about 0.4 of each atom's shortest bond and so grow with it, are Fe ±3.74, O ±0.07 μB.", "This is the lowest state found from seven collinear starts. On the structure relaxed from parallel spins, rougher runs with fewer k-points give the states these energies in meV per Fe, by the share of Fe–Fe pairs that are opposed: this order (all at 3.97 Å and none at 5.59 Å), −272; 2/3 at 3.97 Å and 2/3 at 5.59 Å, −195; half at 3.97 Å and 2/3 at 5.59 Å, −152; half at 3.97 Å and none at 5.59 Å, −146; parallel, 0. With each relaxed and with the full k-points, this state lies 288 meV per Fe below parallel spins. The list leaves out further states, from −105 up.", "Band gap (r²SCAN+D4): 1.91 eV, indirect, from a point near k = (0.11, 0.17, 0.78) to the zone-boundary point k = (0, 0, 1.5). The least direct gap is 1.93 eV, at a point near k = (0, 0, 1.29). Spin–orbit coupling, which is left out, may narrow this gap. In our tests on 266 insulators with bismuth, pooled over methods from PBE and r²SCAN to hybrids and G₀W₀, it took 0.45 eV off the gap in the median, and up to 1.7. Here k is in the reciprocal axes of the conventional cell."]}, "run_times": {"this_calculation": ["r²SCAN+D4 single point, 8 runs: from 6 s (10 atoms, 98 k-points, light settings) to 26 s (10 atoms, 400 k-points, spin-polarised) on 4 vCPUs (Intel Xeon), summing to 98 s.", "r²SCAN+D4 single point, 4 runs (spin-polarised): from 6 s to 25 s (both of those: 20 atoms, 64 k-points, light settings) on 16 vCPUs, summing to 52 s.", "r²SCAN+D4 relaxation (10 atoms, 196 k-points, spin-polarised, 7 steps): 14 s on 16 vCPUs (Intel Xeon).", "r²SCAN+D4 relaxation (10 atoms, 4×4×4 k-mesh, spin-polarised, 7 steps): 19 s on 4 vCPUs (Intel Xeon).", "r²SCAN+D4 single point with band energies, 3 runs (10 atoms, 7×7×7 k-mesh, spin-polarised): from 15 s (bands at 91 k-points) to 28 s (bands at 19 k-points) on 16 vCPUs, summing to 70 s.", "Together these used 44 vCPU-minutes."]}}